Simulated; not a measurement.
{"series": "Au on Al's site in Al2O3, at each charge, as a scatterer of heat", "what_changes": "the charge", "about": "These values are gathered from the members' own records, and the series may have further members that aren't given here. A pair of members is compared in the methods that have both. The methods disagree on it if two put it in opposite orders, each by more than any stated margin, and it's otherwise too close to tell if one is within that margin. Signs are counted likewise. A percentage is null where the mean size is within the margin. Agreement between methods doesn't show that they're right.", "quantities": [{"quantity": "the thermal resistivity that 1e20 defects per cm³ add at 300 K, in m K/kW", "methods_and_checks": ["Each value is from VASP's force constants in that method, our T-matrix for one defect, and phono3py's Boltzmann equation, with our own sum over the three lowest branches. HSE06 and PBEsol take part of their force constants from r²SCAN, so the three aren't independent. Scattering by free carriers is left out, and for dopants that give them the measured added resistivity is typically four times r²SCAN's. For other impurities r²SCAN's is typically off by a factor of 1.6, either way. Both missed our pass mark of 1.5. Defects nearly always lower the conductivity, so the tally of signs says little here."], "members": [{"member": "a charge of +2", "r²SCAN": 14.7, "HSE06": 14.9, "PBEsol": 15.3}, {"member": "a charge of −2", "note": "In r²SCAN the guest has moved 0.7 Å off the site of the Al that it replaces, so it isn't a plain substitution.", "r²SCAN": 14.2, "HSE06": 14.6, "PBEsol": 14.8}], "agreement": {"all methods": {"on_each_member's_sign": {"agree": 2, "disagree": 0}, "on_each_pair's_order": {"agree": 1, "disagree": 0}}, "HSE06 against r²SCAN": {"on_each_member's_sign": {"agree": 2, "disagree": 0}, "on_each_pair's_order": {"agree": 1, "disagree": 0}, "mean_difference": 0.3, "mean_absolute_difference_as_percent_of_the_mean_size": 2.1, "mean_absolute_difference_in_changes_between_members_as_percent_of_their_mean_size": 40.0}, "PBEsol against r²SCAN": {"on_each_member's_sign": {"agree": 2, "disagree": 0}, "on_each_pair's_order": {"agree": 1, "disagree": 0}, "mean_difference": 0.6, "mean_absolute_difference_as_percent_of_the_mean_size": 4.2, "mean_absolute_difference_in_changes_between_members_as_percent_of_their_mean_size": 0.0}}}, {"quantity": "the fall in the conductivity, as a mean over directions, at 300 K with 1e20 defects per cm³, in per cent", "methods_and_checks": ["Each value is from VASP's force constants in that method, our T-matrix for one defect, and phono3py's Boltzmann equation, with our own sum over the three lowest branches. HSE06 and PBEsol take part of their force constants from r²SCAN, so the three aren't independent. Scattering by free carriers is left out, and for dopants that give them the measured added resistivity is typically four times r²SCAN's. For other impurities r²SCAN's is typically off by a factor of 1.6, either way. Both missed our pass mark of 1.5. Defects nearly always lower the conductivity, so the tally of signs says little here."], "members": [{"member": "a charge of +2", "r²SCAN": 36.4, "HSE06": 35.4, "PBEsol": 35.5}, {"member": "a charge of −2", "note": "In r²SCAN the guest has moved 0.7 Å off the site of the Al that it replaces, so it isn't a plain substitution.", "r²SCAN": 35.6, "HSE06": 34.9, "PBEsol": 34.7}], "agreement": {"margin": 1.0, "all methods": {"on_each_member's_sign": {"agree": 2, "disagree": 0}, "on_each_pair's_order": {"agree": 0, "disagree": 0, "too_close_to_tell": 1}}, "HSE06 against r²SCAN": {"on_each_member's_sign": {"agree": 2, "disagree": 0}, "on_each_pair's_order": {"agree": 0, "disagree": 0, "too_close_to_tell": 1}, "mean_difference": -0.85, "mean_absolute_difference_as_percent_of_the_mean_size": 2.4, "mean_absolute_difference_in_changes_between_members_as_percent_of_their_mean_size": null}, "PBEsol against r²SCAN": {"on_each_member's_sign": {"agree": 2, "disagree": 0}, "on_each_pair's_order": {"agree": 0, "disagree": 0, "too_close_to_tell": 1}, "mean_difference": -0.9, "mean_absolute_difference_as_percent_of_the_mean_size": 2.5, "mean_absolute_difference_in_changes_between_members_as_percent_of_their_mean_size": null}}}, {"quantity": "the guest's mean stiffness against being moved alone, as a change in per cent from that of the atom that it replaces", "methods_and_checks": ["Each value is from VASP's force constants in that method, our T-matrix for one defect, and phono3py's Boltzmann equation, with our own sum over the three lowest branches. HSE06 and PBEsol take part of their force constants from r²SCAN, so the three aren't independent. Scattering by free carriers is left out, and for dopants that give them the measured added resistivity is typically four times r²SCAN's. For other impurities r²SCAN's is typically off by a factor of 1.6, either way. Both missed our pass mark of 1.5."], "members": [{"member": "a charge of +2", "r²SCAN": 142.0, "HSE06": 169.0, "PBEsol": 147.0}, {"member": "a charge of −2", "note": "In r²SCAN the guest has moved 0.7 Å off the site of the Al that it replaces, so it isn't a plain substitution.", "r²SCAN": -39.0, "HSE06": -36.0, "PBEsol": -39.0}], "agreement": {"margin": 2.0, "all methods": {"on_each_member's_sign": {"agree": 2, "disagree": 0}, "on_each_pair's_order": {"agree": 1, "disagree": 0}}, "HSE06 against r²SCAN": {"on_each_member's_sign": {"agree": 2, "disagree": 0}, "on_each_pair's_order": {"agree": 1, "disagree": 0}, "mean_difference": 15.0, "mean_absolute_difference_as_percent_of_the_mean_size": 16.6, "mean_absolute_difference_in_changes_between_members_as_percent_of_their_mean_size": 13.3}, "PBEsol against r²SCAN": {"on_each_member's_sign": {"agree": 2, "disagree": 0}, "on_each_pair's_order": {"agree": 1, "disagree": 0}, "mean_difference": 2.5, "mean_absolute_difference_as_percent_of_the_mean_size": 2.8, "mean_absolute_difference_in_changes_between_members_as_percent_of_their_mean_size": 2.8}}}]}